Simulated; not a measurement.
{"formula": "RbBrCl3", "space_group": "P1", "property": "Bader charges", "method": {"name": "r²SCAN+rVV10, with Bader's analysis of the density", "program": "our DFT code", "known_error": "In our tests on over 100 crystals, our DFT code's and VASP's mean charges of an element differed by 0.01 e in the median, and by about 0.3 e at most, in perchlorates, where our DFT code's match a calculation with all the electrons."}, "notes": ["Sites are numbered by element in the order of the structure's list, and are given only where an element's atoms differ by 0.05 e or more.", "A Bader charge is not an oxidation state: in a salt it's usually smaller, and in an alloy it also counts how the atoms share the space.", "Our own script averages the atoms' charges, and gives any maximum of the density on a bond between two like atoms of a non-metal or metalloid to those atoms.", "The remaining notes are on the crystal's structure and ground state.", "The gap of a halide in r²SCAN+rVV10 is typically 25 to 35% too narrow, by our tests."], "structure": {"cell": {"a": 5.274, "b": 6.99, "c": 8.746, "alpha": 83.13, "beta": 91.97, "gamma": 78.43}, "sites": [["Rb", "1a", 0, 0, 0], ["Rb", "1a", 0.4855, 0.3805, 0.4822], ["Br", "1a", 0.036, 0.4847, 0.1582], ["Br", "1a", 0.7233, 0.6729, 0.7485], ["Cl", "1a", 0.0111, 0.857, 0.524], ["Cl", "1a", 0.2141, 1.0038, 0.3666], ["Cl", "1a", 0.4417, 0.2371, 0.1368], ["Cl", "1a", 0.4842, 0.9934, 0.7722], ["Cl", "1a", 0.6558, 0.7075, 0.1935], ["Cl", "1a", 0.9907, 0.3568, 0.713]], "relaxed_in": "r²SCAN+rVV10", "starting_structure": "a calculated one from the Open Quantum Materials Database"}, "values": {"mean_charges_e": {"Rb": 0.88, "Br": 0.13, "Cl": -0.34}, "charges_of_unlike_sites_e": {"Br1": 0.09, "Br2": 0.17, "Cl1": -0.08, "Cl2": -0.11, "Cl3": -0.49, "Cl4": -0.44, "Cl5": -0.4, "Cl6": -0.49}, "mean_basin_volumes_Å3": {"Rb": 28.4, "Br": 32.3, "Cl": 30.9}}, "ground_state": {"method": "r²SCAN+rVV10", "program": "our DFT code", "energy_above_hull_meV_per_atom": 14, "magnetic_order": "none"}, "notes_on_the_results": {"notes": ["The basins leave out 2% of the cell, where the density is under 0.001 electrons per bohr³."]}, "run_times": {"this_property": ["Our DFT code, r²SCAN+rVV10 single point with Bader charges (10 atoms, 140 k-points): 13 s on 16 vCPUs (AMD EPYC)."]}}